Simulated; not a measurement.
{"property": "adsorption energy", "adsorbate": "SiHCl3", "adsorbate_name": "trichlorosilane", "adsorbate_formula": "HCl3Si", "surface": "dried amorphous SiO₂, with strained, exposed Si and 1.4 free OH per nm²", "series": ["Adsorption of the chlorosilanes on dried amorphous SiO₂, with strained, exposed Si and 1.4 free OH per nm², changing the number of Cl", "Adsorption of SiHCl3 on amorphous SiO₂, changing how the surface is ended"], "definition": "The energy of the slab with one adsorbate, less those of the relaxed clean slab and the free adsorbate, so that a negative one means binding. It has no zero-point, thermal or spin–orbit term.", "method": "Plane-wave PAW DFT, with a dipole correction and Gaussian smearing of 0.01 eV, extrapolated to none. r²SCAN+rVV10 relaxed the slabs at a cutoff of 570 eV with the Γ point. rev-vdW-DF2, RPBE-D3, HSE06-D3 and ωB97M-V are self-consistent single points on those structures, at 510 eV (570 for ωB97M-V). D3 is the dftd3 library's, with zero damping for RPBE and Becke–Johnson damping for HSE06. The free adsorbate is in a box, at Γ. The DFT code's cutoffs are the middle of a smooth edge, and its single points have its search for lower electronic states. The slab's runs have no spin, and that with the adsorbate was tested for a magnetic state.", "slab": "The slab was cut from a glass that the learned potential PET-MAD-S 1.6 quenched from the melt, and that r²SCAN+rVV10 relaxed to zero stress. Its lower part is held, and the cut bonds there are capped with H or OH. That potential chose which silanols to condense, and annealed the top, and r²SCAN+rVV10 then chose among several forms. Its cell has 58 O, 29 Si and 8 H, and one adsorbate on one side, which is 0.69 per nm².", "search": "The learned potential PET-MAD with D3 and another learned potential proposed poses from 208 starts and 48 further moves. DFT took a few steps in 13 trials, and went on to relax 7. The search was for the whole molecule, and didn't look for its reactions, whose products may lie much lower. Starts were put in contact, so a barrier may lie between the gas and a structure here.", "known_errors": "Against 14 measured energies of small molecules on hydroxylated silica, r²SCAN+rVV10 failed our check. It missed them by 0.51 eV on average (95% of their mean), mostly binding too strongly, and changes between like cases by 0.30 eV (326%). The other methods' errors in the energies were 83% in rev-vdW-DF2, 78% in RPBE-D3, 101% in HSE06-D3 and 93% in ωB97M-V. All but one of those cases set a powder against the best site of a small patch of glass, which has deep hollows and strained Si. They leave out additions across a Si–O bond, by a rule made after the first results. On quartz, the one crystal, r²SCAN+rVV10's error was 5%. None of those adsorbates had Cl or Si. In 76 adsorptions of molecules on silicon and, less often, its oxide and nitride, mostly weak ones, the mean differences from our values corrected to CCSD(T) were 8% (0.05 eV) for r²SCAN+rVV10, 10% for rev-vdW-DF2, 12% for ωB97M-V, 15% for RPBE-D3 and 17% for HSE06-D3. In 70 random cases, two searches that were at least as thorough as this one differed by over 0.05 eV in five (by up to 1.2 eV, or about 50%), and in a sixth only one of them found a minimum with the molecule whole. So a lower structure is missed in a few per cent or more. In 25 cases, 1.3 to 2 times the area moved the energy by 0.02 eV on average (1%), and 0.19 at most. In 27 cases on nine crystalline faces, a slab half as thick again moved it by 0.01 eV on average (1%) and 0.08 at most, but on rutile TiO₂(110) the thickness moved it by up to 0.3 eV (12%). ", "notes": ["This is one patch of 1.5 nm² of one glass, whose sites differ from each other and from other patches'. It has strained small rings, and hollows about 5 Å deep. Its two silanols are a vicinal pair, with no hydrogen bond. One top Si is strongly flattened, and may be unusually reactive.", "The energies here count from a higher, metastable form."], "adsorption_energy_eV": {"r²SCAN+rVV10": -0.57, "rev-vdW-DF2": -0.5, "RPBE-D3": -0.51, "HSE06-D3": -0.72, "ωB97M-V": -0.64}, "lower_product_from_another_start": {"about": "So in r²SCAN+rVV10 the whole adsorbate is at best metastable. The barrier to this wasn't calculated and may be high, and other products may lie lower.", "binding": "It is split into Cl3Si (bonded to the surface's O) and H (bonded to the surface's Si). Within the adsorbate 1 Si–H bond opened. Within the slab 1 Si–O bond opened and 1 Si–O bond formed."}, "log10_of_the_desorption_rate_per_s": {"about": "Only an estimate, which takes the binding energy for the barrier. Its prefactor of 1e16 per second is assumed, and could be off by two or three powers of ten. Each 0.1 eV of error in the energy is about another, and r²SCAN+rVV10 mostly binds too strongly, so the true rate is probably higher, and may lie outside the range. A reaction may come first.", "150 °C": {"r²SCAN+rVV10": 9, "range_over_the_functionals": [7, 10]}, "300 °C": {"r²SCAN+rVV10": 11, "range_over_the_functionals": [10, 12]}}, "in_r²SCAN+rVV10": {"geometry": {"about": "A bond here is a distance within 0.4 Å of the sum of two covalent radii, or 0.3 Å with H.", "binding": "No atom of it is within bonding distance of the surface, and it has no ordinary hydrogen bond.", "pair_that_comes_nearest_to_a_bond_ang": {"adsorbate Cl to surface H": 2.66}, "height_of_its_lowest_Cl_over_the_outermost_O_ang": -1.82, "its_most_changed_bonds_free_and_adsorbed_ang": {"Si–Cl": [[2.03, 2.048], [2.03, 2.029], [2.03, 2.029]], "Si–H": [[1.466, 1.461]]}, "largest_move_in_the_slab_but_for_H_ang": {"O": 0.12}, "shortest_distance_to_its_periodic_images_ang": 9.17}, "parts_of_the_energy_eV": {"straining_the_slab": 0.03, "straining_the_adsorbate": 0.01, "joining_the_two_in_those_shapes": -0.61}, "rVV10's_term_within_the_whole_eV": -0.39, "bader_charges_e": {"net_on_the_adsorbate's_atoms": 0.02}, "dipole_of_the_free_adsorbate_debye": 0.76, "shift_of_the_vacuum_level_on_adsorption_eV": -0.13, "vibrations": {"about": "Harmonic and unscaled. The slab is fixed. Modes against the surface are rough, and those under 100 cm⁻¹ aren't listed.", "free_per_cm": [2303, 805, 803, 595, 593, 489, 250, 173, 173], "adsorbed_per_cm": [2341, 799, 783, 595, 575, 483, 246, 183, 173], "change_of_zero_point_energy_on_adsorption_eV": 0.02}, "other_relaxed_structures": [{"binding": "No atom of it is within bonding distance of the surface, and it has no ordinary hydrogen bond.", "energy_from_the_same_zero_eV": -0.54}, {"binding": "No atom of it is within bonding distance of the surface. It accepts 1 hydrogen bond.", "energy_from_the_same_zero_eV": -0.51}], "structure": {"about": "In Å, from the slab's nearest atom, with z along the outward normal.", "cell_ang": [[12.048, 0.0, 0.0], [-0.184, 12.041, 0.0], [0.0, 0.0, 31.0]], "adsorbate": ["Si 3.57 -0.80 -0.26", "H 2.57 0.26 -0.09", "Cl 2.67 -2.62 -0.30", "Cl 4.86 -0.73 1.33", "Cl 4.66 -0.49 -1.94"], "nearest_atoms_of_the_slab": ["O 0.00 0.00 0.00", "H 6.44 1.08 0.17", "O 1.84 2.06 -2.17", "O 7.17 -2.31 -2.65", "H -0.43 -0.86 0.08", "O 1.66 -0.61 -3.16", "O 3.99 1.88 -4.18", "Si 1.09 0.93 -3.10", "O 0.01 2.54 -0.48", "O 7.78 -1.09 -0.57", "O 1.99 -3.31 -3.63", "Si -0.75 1.12 -0.91", "O 7.22 1.46 -0.24", "O 7.96 0.65 -2.70", "Si 7.46 -2.61 -1.08", "Si 1.10 3.34 -1.44", "O 6.17 -3.67 -0.85", "Si 8.16 0.45 -1.08", "O 2.91 -5.64 -2.60", "O 6.35 2.62 -3.34"]}}, "orbital_levels_from_the_vacuum_eV": {"about": "A thin slab's edges differ from a thick crystal's, and may be those of either face. An empty level within 1.2 eV of the vacuum is left out.", "r²SCAN+rVV10": {"clean_slab_over_the_whole_zone": {"highest_filled": -8.0, "lowest_empty": -2.19}, "free_adsorbate": {"highest_filled": -8.33}, "with_the_adsorbate_on_the_mesh": {"highest_filled": -7.9, "lowest_empty": -2.04, "shares_of_those_on_the_adsorbate": [0.0, 0.03]}}, "HSE06": {"clean_slab_over_the_whole_zone": {"highest_filled": -8.93, "lowest_empty": -2.01}, "free_adsorbate": {"highest_filled": -9.01}, "with_the_adsorbate_on_the_mesh": {"highest_filled": -8.83, "lowest_empty": -1.83, "shares_of_those_on_the_adsorbate": [0.0, 0.04]}}}, "runs_below": "They are those on the slab with its adsorbate, and any that ran out of memory. The references' had like inputs, and are left out with their warnings. The first steps were stopped after six on purpose, which the DFT code can call a failure.", "run_times": ["relaxations with a learned potential, and not DFT (100 atoms): 17 s on one shared H100.", "search for poses with the learned potential PET-MAD-S 1.6.0 and D3 (100 atoms): 1,002 s on 16 vCPUs (Intel Xeon).", "r²SCAN+rVV10 first steps from several poses in the DFT code, 4 runs (100 atoms): 106 to 482 s each on 8 vCPUs (AMD EPYC, Intel Xeon).", "r²SCAN+rVV10 relaxation, 6 runs (100 atoms): 66 to 158 s each on 8 vCPUs (AMD EPYC, Intel Xeon).", "r²SCAN+rVV10 forces at displaced structures, for vibrations, in the DFT code (100 atoms): 1,595 s on 8 vCPUs (Intel Xeon).", "r²SCAN+rVV10 single point, 4 runs (100 atoms): 82 to 137 s each on 8 vCPUs (AMD EPYC).", "rev-vdW-DF2 and RPBE single points, 2 runs (100 atoms): 25 to 64 s each on 8 vCPUs (AMD EPYC, Intel Xeon).", "HSE06 single point, 2 runs (100 atoms): 307 to 470 s each on 8 vCPUs (AMD EPYC, Intel Xeon).", "ωB97M-V single point (100 atoms): 2,388 s on 8 vCPUs (Intel Xeon).", "run in the DFT code that needed more memory: 572 s on 8 vCPUs (AMD EPYC).", "ωB97M-V single point (100 atoms): 1,270 s on 16 vCPUs (Intel Xeon)."]}